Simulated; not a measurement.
{"formula": "BaMg9Zn2", "space_group": "I4_1/amd", "property": "optical response and colour of a metal", "method": {"name": "r²SCAN", "program": "dft", "known_error": "In our tests on 21 metals, its reflectance near 633 nm missed the measured one by 4 percentage points in the median, but by 19 to 28 in copper, TiN and AuAl₂, and in an earlier test by 38 in VN."}, "notes": ["The spectrum is that of independent particles, without local fields or spin–orbit coupling. The free electrons' damping isn't calculated, but taken as 0.1 eV. The transitions between bands are smeared by 0.1 eV, and their lifetimes, which would smooth peaks and dips, are left out.", "A reflectance is a flat surface's at normal incidence, and the colour is that of its mirror reflection in daylight. They and ε are means over polarisations. The film is free-standing and has that mean ε, and the sunlight is AM1.5G. The sphere is far smaller than the wavelength, and a value for a range is a mean over photon energy.", "The lowest plasmon is taken as the first energy at which ε₁ rises through zero with an ε₂ under 2, or under 5 if that zero is sharp. The strongest peak of energy loss can lie far higher. Over 8 eV ε₁ often grazes zero, so the plasmon can be many eV wide, and another zero could have counted. Its energy hasn't been tested against measurement."], "structure": {"origin_choice": 2, "cell": {"a": 12.08, "c": 7.763}, "sites": [["Ba", "4a", 0, 0.75, 0.125], ["Mg", "4b", 0, 0.25, 0.375], ["Mg", "32i", 0.1241, 0.0497, 0.1918], ["Zn", "8d", 0, 0, 0.5]], "relaxed_in": "r²SCAN", "starting_structure": "a calculated one from the Alexandria database"}, "values": {"unscreened_plasma_energy_of_free_electrons_eV": 3.05, "least_unscreened_plasma_energy_over_polarisations_eV": 2.71, "polarisation_of_plasmon_and_onset": "across c", "lowest_plasmon_eV": 10.3, "interband_onset_eV": null, "reflectance_percent": {"450 nm": 80, "550 nm": 77, "633 nm": 76, "650 nm": 76}, "permittivity_at_633_nm": {"ε1": -22, "ε2": 22}, "interband_ε2": {"0.5 eV": 90, "0.75 eV": 84, "1 eV": 73, "1.25 eV": 64, "1.5 eV": 43, "2 eV": 21, "3 eV": 6.2, "5 eV": 1.4}, "plasmonic_quality_−ε1/ε2_at_633_nm": 0.97, "colour_CIELAB": {"L*": 90, "a*": 0, "b*": -2, "C*": 2}, "sunlight_absorbed_by_an_opaque_piece_percent": 24, "daylight_through_a_10_nm_film_percent": 18, "width_of_hyperbolic_range_eV": 0.0, "absorption_of_a_small_sphere_in_water_um2_per_um3": {"400 to 700 nm": 9.8, "700 to 1350 nm": 2.4}, "mean_interband_ε2_from_800_to_2500_nm": 70}, "ground_state": {"method": "r²SCAN", "program": "dft", "energy_above_hull_meV_per_atom": 0, "magnetic_order": "none"}, "notes_on_the_results": {"notes": ["The free electrons' plasma energy is 3.05 eV (3.2 across c and 2.7 along c). The plasmon is given for light polarised across c, where the crystal conducts best. With the transitions between bands, the lowest plasmon lies at 10.30 eV, where that polarisation's ε₁ rises through zero and ε₂, with the free electrons' part, is 0.17.", "For light polarised across c, the ε₂ of the transitions between bands is already over 1 at 0.3 eV, the lowest energy that is looked at, so no onset is given. A clear window, in which it stays under 1 just above the plasmon, is looked for only where the plasmon lies under 5 eV.", "At 633 nm, depending on the polarisation, it reflects 77% across c and 75% along c, a contrast of 3 points by the unrounded values.", "The absorption of a small sphere of it in water has no strong, clear peak between 0.5 and 5 eV, but rises to 352 μm² per μm³ by 5 eV. The sphere's plasmon needs ε₁ near −3.5 and a small ε₂.", "From 0.32 eV to 1.00 eV, ε₁ is negative for one polarisation and positive for another. But to count as hyperbolic it has to be larger in size than ε₂ in both, and no such range is 0.05 eV wide. Within that stretch it comes nearest at 0.84 eV, where ε is −11 + 72i across c and 21 + 92i along c."]}, "run_times": {"this_property": ["r²SCAN single point with independent-particle optics (24 atoms, 108 k-points, 54-point k-mesh for the optics, 294 bands, k·p interpolation between the k-points): 89 s on 16 vCPUs (Intel Xeon)."]}}